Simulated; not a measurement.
{"formula": "In2Sn3S7", "space_group": "P2_1/m", "property": "band gap under pressure", "method": {"name": "r²SCAN, from cells of slightly less and more volume with the shape and atoms relaxed, at 0 K", "program": "dft", "known_error": "In our tests of r²SCAN on nine mostly stiff crystals without moments, the gap's dE/d ln V was on average 1.0 eV from the measured one and its dE/dP 7 meV per GPa, though a soft crystal's error per GPa can be many times that."}, "notes": ["The slopes leave out spin–orbit coupling, which can change them."], "caution": "Some of these results are doubtful; see the notes after them.", "values": {"gap_slope_with_pressure_meV_per_GPa": -17.1, "gap_slope_with_log_volume_eV": 0.63, "least_direct_gap_slope_with_log_volume_eV": 0.2, "hydrostatic_bulk_modulus_GPa": 37.0}, "structure": {"cell": {"a": 11.529, "b": 3.791, "c": 13.237, "beta": 105.67}, "sites": [["In", "2e", 0.0193, 0.25, 0.1247], ["In", "2e", 0.9717, 0.25, 0.6095], ["Sn", "2e", 0.302, 0.25, -0.0152], ["Sn", "2e", 0.3414, 0.25, 0.7202], ["Sn", "2e", 0.3894, 0.25, 0.389], ["S", "2e", 0.1053, 0.25, 0.8191], ["S", "2e", 0.1555, 0.25, 0.3275], ["S", "2e", 0.5892, 0.25, 0.734], ["S", "2e", 0.6037, 0.25, 0.1266], ["S", "2e", 0.6195, 0.25, 0.475], ["S", "2e", 0.8603, 0.25, 0.9394], ["S", "2e", 0.8833, 0.25, 0.4104]], "relaxed_in": "r²SCAN", "starting_structure": "a calculated one from the Materials Project"}, "ground_state": {"method": "r²SCAN", "program": "dft", "energy_above_hull_meV_per_atom": 41, "band_gap_eV": 0.69, "band_gap_with_spin_orbit_eV": 0.69, "magnetic_order": "none"}, "notes_on_the_results": {"notes": ["With 2% less and more volume (steps of 0.02 in ln V), and the shape and atoms relaxed, the pressure changes by +0.79 and −0.70 GPa, which is a bulk modulus of 37.0 GPa. Each 1% of volume changes a by 0.32%, b by 0.17% and c by 0.49%, and the angles too.", "The r²SCAN gap changes by −15 meV when squeezed and by +11 meV when stretched, so dE/d ln V is 0.63 eV and dE/dP is −17.1 meV per GPa.", "The least direct gap changes by −5 meV when squeezed and by +3 meV when stretched, so its dE/d ln V is 0.20 eV and its dE/dP is −5.4 meV per GPa.", "A slope of under 1 eV in the volume is within the method's error, so even its sign is unsure.", "The remaining notes are on the crystal's structure and ground state.", "At its size, the gap in r²SCAN is typically 20 to 40% too narrow, by our tests, and can be under half the real one."]}, "run_times": {"this_property": ["r²SCAN relaxation in a fixed cell, 7 runs (24 atoms, 72 k-points): from 26 s (3 steps) to 56 s (7 steps) on 16 vCPUs (AMD EPYC), summing to 4.9 min.", "r²SCAN single point with band energies, 3 runs (24 atoms, bands at 54 k-points): from 15 s (48 k-points) to 20 s (42 k-points) on 16 vCPUs (AMD EPYC), summing to 53 s.", "Together these used 93 vCPU-minutes."]}}